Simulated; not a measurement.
{"formula": "TbFeC2", "space_group": "Amm2", "property": "Bader charges", "method": {"name": "r²SCAN, with Bader's analysis of the density", "program": "our DFT code", "known_error": "In our tests on ten compounds of lanthanides with 4f in the core, our DFT code's charge on the lanthanide was 0.03 to 0.08 e higher than VASP's, and no other element's differed by more."}, "notes": ["A Bader charge is not an oxidation state: in a salt it's usually smaller, and in an alloy it also counts how the atoms share the space.", "Our own script averages the atoms' charges, and gives any maximum of the density on a bond between two like atoms of a non-metal or metalloid to those atoms.", "Electrons between the atoms, as in an electride, count as an atom's unless the density has a maximum there.", "The remaining notes are on the crystal's structure and ground state.", "Tb is calculated as trivalent, with its 4f electrons held in the core, so their moment and levels are left out. Its PAW file is pslibrary's, regenerated with an added f projector that was set by agreement with VASP.", "r²SCAN puts the magnetic metals Cr, Fe and Co too low in energy beside many of their compounds, so one that has been made can seem unstable, most of all where that element is among its competing phases.", "r²SCAN can give a metal moments that are too large, or that the real one lacks, and can choose the wrong order."], "caution": "The crystal's structure or ground state is in some doubt; see the notes after the results.", "values": {"mean_charges_e": {"Tb": 1.75, "Fe": 0.42, "C": -1.09}, "mean_basin_volumes_Å3": {"Tb": 15.2, "Fe": 12.4, "C": 11.2}}, "structure": {"cell": {"a": 3.759, "b": 4.521, "c": 5.895}, "sites": [["Tb", "2a", 0, 0, 0], ["Fe", "2b", 0.5, 0, 0.4066], ["C", "4e", 0.5, 0.1561, 0.7166]], "relaxed_in": "r²SCAN", "starting_structure": "a calculated one from the Materials Project"}, "ground_state": {"method": "r²SCAN", "program": "our DFT code", "energy_above_hull_meV_per_atom": 15, "magnetic_order_without_4f_moments": "antiferromagnetic"}, "notes_on_the_results": {"notes": ["The remaining notes are on the crystal's structure and ground state.", "In its magnetic order, a distortion shifts atoms by up to 0.03 Å, which is averaged out in the structure that is given."]}, "run_times": {"this_property": ["Our DFT code, r²SCAN single point with Bader charges (16 atoms, 1,152 k-points, spin-polarised): 2.8 min on 16 vCPUs (AMD EPYC)."]}}